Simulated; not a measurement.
{"formula": "ZrPd5Al", "space_group": "P4/mmm", "property": "electric field gradients and quadrupole couplings", "method": {"name": "r²SCAN", "program": "our DFT code", "known_error": "In our tests on 74 crystals, 83 quadrupole couplings of various elements lay typically 10% from the measured ones, and within 25% four times in five, though small ones can be far off."}, "notes": ["The gradients are for atoms at rest. Vzz is the tensor's principal value of largest size. A coupling is the size of eQVzz/h, for the isotope's tabulated quadrupole moment Q (Stone, IAEA, INDC(NDS)-0833, 2021). A site's number counts its element's sites in the structure's order."], "caution": "Some of these results are doubtful; see the notes after them.", "structure": {"cell": {"a": 4.021, "c": 6.934}, "sites": [["Zr", "1a", 0, 0, 0], ["Pd", "1c", 0.5, 0.5, 0], ["Pd", "4i", 0, 0.5, 0.2855], ["Al", "1d", 0.5, 0.5, 0.5]], "relaxed_in": "r²SCAN", "starting_structure": "a calculated one from the Alexandria database"}, "values": {"sites": {"Zr": {"Vzz_1e21_V_per_m2": -1.85, "asymmetry": 0.0, "isotope": "91Zr", "quadrupole_coupling_size_MHz": 7.89, "highest_NQR_line_MHz": 2.37}, "Pd1": {"Vzz_1e21_V_per_m2": -12.4, "asymmetry": 0.0, "isotope": "105Pd", "quadrupole_coupling_size_MHz": 197, "highest_NQR_line_MHz": 59.2}, "Pd2": {"Vzz_1e21_V_per_m2": -5.65, "asymmetry": 0.06, "isotope": "105Pd", "quadrupole_coupling_size_MHz": 90.2, "highest_NQR_line_MHz": 27.0}, "Al": {"Vzz_1e21_V_per_m2": -0.27, "asymmetry": 0.0, "Vzz_axis": "along c", "isotope": "27Al", "quadrupole_coupling_size_MHz": 0.967, "highest_NQR_line_MHz": 0.29}}}, "ground_state": {"method": "r²SCAN", "program": "our DFT code", "energy_above_hull_meV_per_atom": 38, "magnetic_order": "none"}, "notes_on_the_results": {"notes": ["By Löwdin's projections, Al's p orbital along the axis of Vzz holds 0.80 electrons, and the two across it 0.75 each on average. These counts move charge from anions to cations, so they compare only between sites with like neighbours, and to about 0.03 electron. In our tests an imbalance of under 0.2 electron followed the gradient poorly.", "The gradient at Pd1 and Pd2 is what is left of large parts that cancel. In our repeats of gradients over 0.3 × 10²¹ V/m² that passed our other checks, our DFT code's and VASP's sizes differed by over a quarter at 3 of 36 sites of Pd and 12 of 55 of Pt.", "At Zr, Pd1 and Pd2, a coarser mesh of k-points may change the gradient by up to a quarter, or by 0.04 × 10²¹ V/m² where it is small."]}, "run_times": {"this_property": ["Our DFT code, r²SCAN single point with electric field gradients (7 atoms, 3,468 k-points): 12 s on 16 vCPUs (AMD EPYC).", "Our DFT code, r²SCAN single point with electric field gradients (7 atoms, 1,690 k-points): 23 s on 4 vCPUs (AMD EPYC).", "Our DFT code, r²SCAN single point (7 atoms, 720 k-points): 17 s on 4 vCPUs (AMD EPYC).", "Together these used 5.9 vCPU-minutes."]}}